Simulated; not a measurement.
{"formula": "BaLa2Rh", "space_group": "R-3m", "property": "magnetic moments under pressure", "method": {"name": "r²SCAN, from cells of slightly less and more volume with the shape and atoms relaxed, at 0 K", "program": "dft", "known_error": "In our tests of r²SCAN on three strongly magnetic metals, the net moment's fall with pressure was within 12% of the measured one in two of them, but three times too small in YFe₂, and in 29 crystals whose d ln m/d ln V was 1 or more, another meta-GGA found no magnetic order in half, and typically differed by a factor of two in the rest."}, "caution": "The crystal's structure or ground state is in some doubt; see the notes after the results.", "values": {"log_moment_slope_with_log_volume": -0.37, "hydrostatic_bulk_modulus_GPa": 18.9}, "structure": {"cell": {"a": 4.247, "c": 31.14}, "sites": [["Ba", "3a", 0, 0, 0], ["La", "6c", 0, 0, 0.215], ["Rh", "3b", 0, 0, 0.5]], "relaxed_in": "r²SCAN", "starting_structure": "a calculated one from the Alexandria database"}, "ground_state": {"method": "r²SCAN", "program": "dft", "energy_above_hull_meV_per_atom": 43, "magnetic_order": "antiferromagnetic"}, "notes_on_the_results": {"notes": ["With 2% less and more volume (steps of 0.02 in ln V), and the shape and atoms relaxed, in the same magnetic order, the pressure changes by +0.40 and −0.36 GPa, which is a bulk modulus of 18.9 GPa. Each 1% of volume changes a by 0.23% and c by 0.54%.", "The integral of the spin density's size, which is 0.21 μB per atom, changes by +0.48% when squeezed and by −0.98% when stretched, so d ln m/d ln V is −0.37.", "The remaining notes are on the crystal's structure and ground state.", "Another structure of this formula, one from Alexandria in space group R3m, lies 18 meV per atom below the crystal.", "DFT often gives a metal weak moments that the real one lacks, so this one's may not be real."]}, "run_times": {"this_property": ["r²SCAN relaxation in a fixed cell, 5 runs (8 atoms, 361 k-points, spin-polarised): from 40 s (1 step) to 3.0 min (3 steps) on 16 vCPUs, summing to 7.3 min."]}}